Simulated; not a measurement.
{"series": "β-Hydride elimination from nPr in In(nPr)Z2, in the gas", "what_changes": "the ligand Z, which stays", "about": "These values are gathered from the members' own records, and the series may have further members that aren't given here. A pair of members is compared in the methods that have both. The methods disagree on it if two put it in opposite orders, each by more than any stated margin, and it's otherwise too close to tell if one is within that margin. Signs are counted likewise. A percentage is null where the mean size is within the margin. Agreement between methods doesn't show that they're right.", "quantities": [{"quantity": "the reaction's enthalpy at 298 K, in kJ/mol", "methods_and_checks": ["Single points, in Gaussian bases, on PBE0-D3(BJ) structures, with shared vibrational and spin–orbit terms. CCSD(T) is in a triple-zeta basis, with MP2's correction to quadruple zeta. A member may never have been made. The check that follows covers only the members that are marked as within it. On 16 measured enthalpies of reductive elimination (of H2, CH4, SiH4 or a halogen, mostly from groups 13 and 14), ωB97M-V is off by a mean of 11 kJ/mol (3.7%), and passes the marks that were set beforehand."], "members": [{"member": "InH2(nPr) (Z = H)", "ωB97M-V": 89.1, "PBE0-D3(BJ)": 100.4, "r²SCAN-D4": 92.1, "ωB97M(2)": 92.6, "CCSD(T)": 91.3}, {"member": "InMe2(nPr) (Z = Me)", "ωB97M-V": 89.5, "PBE0-D3(BJ)": 100.2, "r²SCAN-D4": 92.0, "ωB97M(2)": 93.1, "CCSD(T)": 92.1}, {"member": "In(nPr)3 (Z = nPr, propyl)", "ωB97M-V": 90.5, "PBE0-D3(BJ)": 100.7, "r²SCAN-D4": 92.7, "ωB97M(2)": 93.7, "CCSD(T)": 92.4}, {"member": "In(nPr)Cl2 (Z = Cl)", "ωB97M-V": 105.2, "PBE0-D3(BJ)": 118.1, "r²SCAN-D4": 110.1, "ωB97M(2)": 109.7, "CCSD(T)": 108.6}], "agreement": {"margin": 4.0, "all methods": {"on_each_member's_sign": {"agree": 4, "disagree": 0}, "on_each_pair's_order": {"agree": 3, "disagree": 0, "too_close_to_tell": 3}}, "PBE0-D3(BJ) against ωB97M-V": {"on_each_member's_sign": {"agree": 4, "disagree": 0}, "on_each_pair's_order": {"agree": 3, "disagree": 0, "too_close_to_tell": 3}, "mean_difference": 11.3, "mean_absolute_difference_as_percent_of_the_mean_size": 12.0, "mean_absolute_difference_in_changes_between_members_as_percent_of_their_mean_size": 17.6}, "r²SCAN-D4 against ωB97M-V": {"on_each_member's_sign": {"agree": 4, "disagree": 0}, "on_each_pair's_order": {"agree": 3, "disagree": 0, "too_close_to_tell": 3}, "mean_difference": 3.15, "mean_absolute_difference_as_percent_of_the_mean_size": 3.4, "mean_absolute_difference_in_changes_between_members_as_percent_of_their_mean_size": 17.4}, "ωB97M(2) against ωB97M-V": {"on_each_member's_sign": {"agree": 4, "disagree": 0}, "on_each_pair's_order": {"agree": 3, "disagree": 0, "too_close_to_tell": 3}, "mean_difference": 3.7, "mean_absolute_difference_as_percent_of_the_mean_size": 4.0, "mean_absolute_difference_in_changes_between_members_as_percent_of_their_mean_size": 8.1}, "CCSD(T) against ωB97M-V": {"on_each_member's_sign": {"agree": 4, "disagree": 0}, "on_each_pair's_order": {"agree": 3, "disagree": 0, "too_close_to_tell": 3}, "mean_difference": 2.52, "mean_absolute_difference_as_percent_of_the_mean_size": 2.7, "mean_absolute_difference_in_changes_between_members_as_percent_of_their_mean_size": 9.9}}}, {"quantity": "the saddle point's enthalpy over the separate reactants at 298 K, in kJ/mol", "methods_and_checks": ["Single points, in Gaussian bases, on PBE0-D3(BJ) structures, with shared vibrational and spin–orbit terms. CCSD(T) is in a triple-zeta basis, with MP2's correction to quadruple zeta. A member may never have been made. The check that follows covers only the members that are marked as within it. A check on 9 measured activation energies (of β-hydride elimination from alkyls of B, Al and Ga, and of the decay of SiH4, Si2H6 and GeH4) missed its marks, as only 5 gave a saddle in PBE0. With ωB97M-V added for such saddles, 9 of the same cases give one, and ωB97M-V is off by a mean of 10 kJ/mol (6.3%), and most on Si2H6, whose saddle lies under its products. Its changes between like molecules are 83% off, and too few are clear for a verdict."], "members": [{"member": "InH2(nPr) (Z = H)", "ωB97M-V": 135.4, "PBE0-D3(BJ)": 130.7, "r²SCAN-D4": 116.9, "ωB97M(2)": 135.5, "CCSD(T)": 135.8}, {"member": "InMe2(nPr) (Z = Me)", "ωB97M-V": 142.2, "PBE0-D3(BJ)": 137.4, "r²SCAN-D4": 123.7, "ωB97M(2)": 142.1, "CCSD(T)": 141.9}, {"member": "In(nPr)3 (Z = nPr, propyl)", "ωB97M-V": 143.0, "PBE0-D3(BJ)": 137.1, "r²SCAN-D4": 122.8, "ωB97M(2)": 142.1, "CCSD(T)": 141.8}, {"member": "In(nPr)Cl2 (Z = Cl)", "ωB97M-V": 187.7, "PBE0-D3(BJ)": 187.3, "r²SCAN-D4": 177.9, "ωB97M(2)": 189.6, "CCSD(T)": 192.4}], "agreement": {"margin": 4.0, "all methods": {"on_each_member's_sign": {"agree": 4, "disagree": 0}, "on_each_pair's_order": {"agree": 5, "disagree": 0, "too_close_to_tell": 1}}, "PBE0-D3(BJ) against ωB97M-V": {"on_each_member's_sign": {"agree": 4, "disagree": 0}, "on_each_pair's_order": {"agree": 5, "disagree": 0, "too_close_to_tell": 1}, "mean_difference": -3.95, "mean_absolute_difference_as_percent_of_the_mean_size": 2.6, "mean_absolute_difference_in_changes_between_members_as_percent_of_their_mean_size": 10.5}, "r²SCAN-D4 against ωB97M-V": {"on_each_member's_sign": {"agree": 4, "disagree": 0}, "on_each_pair's_order": {"agree": 5, "disagree": 0, "too_close_to_tell": 1}, "mean_difference": -16.7, "mean_absolute_difference_as_percent_of_the_mean_size": 11.0, "mean_absolute_difference_in_changes_between_members_as_percent_of_their_mean_size": 19.8}, "ωB97M(2) against ωB97M-V": {"on_each_member's_sign": {"agree": 4, "disagree": 0}, "on_each_pair's_order": {"agree": 5, "disagree": 0, "too_close_to_tell": 1}, "mean_difference": 0.25, "mean_absolute_difference_as_percent_of_the_mean_size": 0.5, "mean_absolute_difference_in_changes_between_members_as_percent_of_their_mean_size": 5.5}, "CCSD(T) against ωB97M-V": {"on_each_member's_sign": {"agree": 4, "disagree": 0}, "on_each_pair's_order": {"agree": 5, "disagree": 0, "too_close_to_tell": 1}, "mean_difference": 0.9, "mean_absolute_difference_as_percent_of_the_mean_size": 1.1, "mean_absolute_difference_in_changes_between_members_as_percent_of_their_mean_size": 11.7}}}]}